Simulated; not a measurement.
{"formula": "C7H12Ag3N3O6S", "space_group": "P-1", "property": "refractive index and optical absorption", "method": {"name": "r²SCAN+rVV10 by independent particles, moved to HSE06's gap, without excitons, local fields, phonons or spin–orbit coupling", "program": "dft", "known_error": "In our tests on 54 crystals with direct gaps over 1.2 eV, it missed the refractive index measured below the gap by 3% on average, while Abbe numbers were about a quarter too high, and absorption near the edge was often only half the measured."}, "notes": ["Local fields, which are strong in a molecule or a molecular ion, would lower the index most along its bonds, and can halve the birefringence, though they hardly changed a carbonate's.", "The onsets share the error of HSE06's gap. In our tests on 80 compounds of Cu or Ag, HSE06 missed the measured gap by 0.35 eV on average, and was usually too narrow.", "Coordinates of k are in the reciprocal axes of the conventional cell.", "The remaining notes are on the crystal's structure and ground state.", "r²SCAN+rVV10 puts Cu's and Ag's filled d levels too high, so such a compound's gap is typically 0.6 to 1.1 eV too narrow, and can close."], "caution": "The crystal's structure or ground state is in some doubt; see the notes after the results.", "structure": {"cell": {"a": 5.904, "b": 8.199, "c": 13.421, "alpha": 92.1, "beta": 78.48, "gamma": 80.66}, "sites": [["Ag", "1a", 0, 0, 0], ["Ag", "1f", 0.5, 0, 0.5], ["Ag", "2i", 0.0431, 0.3261, 0.9668], ["Ag", "2i", 0.1277, 0.9034, 0.4002], ["C", "2i", 0.1367, 0.8647, 0.7123], ["C", "2i", 0.2156, 0.7165, 0.7566], ["C", "2i", 0.2229, 0.0075, 0.7404], ["C", "2i", 0.3631, 0.1547, 0.0908], ["C", "2i", 0.3692, 0.7134, 0.8225], ["C", "2i", 0.3804, 0.0022, 0.8041], ["C", "2i", 0.4572, 0.8544, 0.8463], ["O", "2i", 0.0007, 0.8653, 0.6469], ["O", "2i", 0.1159, 0.4527, 0.2646], ["O", "2i", 0.2482, 0.4964, 0.6095], ["O", "2i", 0.2448, 0.4023, 0.7791], ["O", "2i", 0.2587, 0.0322, 0.0883], ["O", "2i", 0.3241, 0.2857, 0.0441], ["N", "2i", 0.2522, 0.6682, 0.1024], ["N", "2i", 0.2498, 0.6552, 0.4212], ["N", "2i", 0.3654, 0.2322, 0.448], ["H", "2i", 0.1637, 0.1247, 0.7103], ["H", "2i", 0.1883, 0.5795, 0.3743], ["H", "2i", 0.2397, 0.7811, 0.1392], ["H", "2i", 0.2505, 0.2234, 0.4009], ["H", "2i", 0.2465, 0.5796, 0.1538], ["H", "2i", 0.2836, 0.3156, 0.5079], ["H", "2i", 0.2002, 0.6259, 0.4948], ["H", "2i", 0.4087, 0.649, 0.0514], ["H", "2i", 0.4274, 0.5974, 0.8528], ["H", "2i", 0.4995, 0.2827, 0.4083], ["H", "2i", 0.4285, 0.6242, 0.4026], ["H", "2i", 0.4453, 0.114, 0.8212], ["S", "2i", 0.1398, 0.5275, 0.7195]], "relaxed_in": "r²SCAN+rVV10", "starting_structure": "a measured one from the Crystallography Open Database"}, "values": {"refractive_index_at_long_wavelengths": 1.87, "electronic_permittivity": 3.5, "refractive_index_at_589_nm": 1.93, "refractive_index_at_589_nm_by_polarisation": {"at 52° from a": 1.73, "at 12° from b": 1.95, "at 38° from a": 2.09}, "birefringence_at_long_wavelengths": 0.3, "birefringence_at_589_nm": 0.354, "abbe_number": 20, "onset_of_direct_absorption_at_1_per_μm_eV": 4.0, "onset_above_band_gap_eV": 0.17, "onset_of_direct_absorption_at_10_per_μm_eV": 4.31, "direct_absorption_at_589_nm_per_μm": 0, "efficiency_of_an_ideal_solar_cell_0.5_μm_thick_by_direct_absorption_percent": 0.0}, "ground_state": {"method": "r²SCAN+rVV10", "program": "dft", "energy_above_hull_meV_per_atom": 186, "magnetic_order": "none"}, "notes_on_the_results": {"notes": ["Every transition is moved up by 0.98 eV, which makes the least direct gap 4.00 eV, as in HSE06. The band gap in HSE06 is 3.84 eV, and without phonons nothing is absorbed between the two.", "The transition across r²SCAN+rVV10's least direct gap, at a point near k = (0.49, 0.45, 0.18), is weak: its Kane energy 2|p|²/m is 0.06 eV, as a mean over polarisations. The first transition at that point whose mean Kane energy is 1 eV or more lies 0.46 eV higher.", "Some polarisation reaches 1 per μm at 4.00 eV, and at 4.36 eV all of them do, a spread of 0.35 eV. The first polarisation lies at 40° from a and the last at 50° from a, 86° apart.", "Up to 11 eV, the mean ε₂, smoothed by 0.1 eV, has peaks of 3.8 at 4.6 eV, 3.2 at 6.0 eV and 2.7 at 7.2 eV.", "The remaining notes are on the crystal's structure and ground state.", "The crystal's relaxation moved far from the starting structure."]}, "run_times": {"this_property": ["HSE06 single point with band energies (64 atoms, 16 k-points, bands at 7 k-points): 46 s on 32 vCPUs (AMD EPYC).", "r²SCAN+rVV10 single point with independent-particle optics (64 atoms, 30 k-points, 307 bands, k·p interpolation between the k-points): 66 s on 16 vCPUs (AMD EPYC).", "r²SCAN+rVV10 single point with independent-particle optics (64 atoms, 30 k-points, 1 k-point for the optics, 89 empty bands): 41 s on 16 vCPUs (AMD EPYC).", "Together these used 53 vCPU-minutes."]}}